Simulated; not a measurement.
{"formula": "BaIn2Sn8", "space_group": "C2/m", "property": "electric field gradients and quadrupole couplings", "method": {"name": "r²SCAN", "program": "dft", "known_error": "In our tests on 74 crystals, 83 quadrupole couplings of various elements lay typically 10% from the measured ones, and within 25% four times in five, though small ones can be far off."}, "notes": ["The gradients are for atoms at rest. Vzz is the tensor's principal value of largest size. A coupling is the size of eQVzz/h, for the isotope's tabulated quadrupole moment Q (Stone, IAEA, INDC(NDS)-0833, 2021). A site's number counts its element's sites in the structure's order.", "Spin–orbit coupling is left out, which can move the gradients at and beside In and Sn. In our tests it moved some heavy elements' by next to nothing, and Bi's in Bi₂Se₃ by over half.", "The remaining notes are on the crystal's structure and ground state.", "r²SCAN puts grey tin, the reference for Sn, about 0.1 eV per atom too far below white tin, the metal (against the real difference in Mehl et al., arXiv:2010.07168). So a metal's formation energy can be about 0.1 eV too high for each Sn atom, as our fit to measured intermetallics also finds, with a wide scatter. That changes its energy above the hull only where elemental Sn is a competing phase."], "caution": "Some of these results are doubtful; see the notes after them.", "values": {"sites": {"Ba": {"Vzz_1e21_V_per_m2": 4.68, "asymmetry": 0.44, "isotope": "137Ba", "quadrupole_coupling_size_MHz": 26.7, "highest_NQR_line_MHz": 13.8}, "In": {"Vzz_1e21_V_per_m2": 9.69, "asymmetry": 0.55, "Vzz_axis": "along b", "isotope": "115In", "quadrupole_coupling_size_MHz": 181, "highest_NQR_line_MHz": 29.4}, "Sn1": {"Vzz_1e21_V_per_m2": -6.55, "asymmetry": 0.55}, "Sn2": {"Vzz_1e21_V_per_m2": -6.96, "asymmetry": 0.31}, "Sn3": {"Vzz_1e21_V_per_m2": 8.24, "asymmetry": 0.72}}}, "structure": {"cell": {"a": 8.247, "b": 7.07, "c": 11.622, "beta": 98.29}, "sites": [["Ba", "2a", 0, 0, 0], ["In", "4i", 0.3726, 0, 0.5812], ["Sn", "4i", 0.0892, 0, 0.3753], ["Sn", "4i", 0.4466, 0, 0.8741], ["Sn", "8j", 0.1796, 0.2591, 0.7525]], "relaxed_in": "r²SCAN", "starting_structure": "a calculated one from the Alexandria database"}, "ground_state": {"method": "r²SCAN", "program": "dft", "energy_above_hull_meV_per_atom": 142, "magnetic_order": "none"}, "notes_on_the_results": {"notes": ["By Löwdin's projections, In's p orbital along the axis of Vzz holds 0.45 electrons, and the two across it 0.59 each on average. These counts move charge from anions to cations, so they compare only between sites with like neighbours, and to about 0.03 electron. In our tests an imbalance of under 0.2 electron followed the gradient poorly.", "At Ba, Sn1, Sn2 and Sn3, a coarser mesh of k-points may change the gradient by up to a quarter, or by 0.04 × 10²¹ V/m² where it is small.", "The remaining notes are on the crystal's structure and ground state.", "The crystal's relaxation moved far from the starting structure."]}, "run_times": {"this_property": ["r²SCAN single point with electric field gradients, 2 runs (11 atoms): 14 s (300 k-points) and 25 s (576 k-points) on 16 vCPUs (AMD EPYC).", "r²SCAN single point (11 atoms, 300 k-points): 19 s on 16 vCPUs (AMD EPYC).", "Together these used 15 vCPU-minutes."]}}